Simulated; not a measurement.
{"formula": "C14H10BrNS", "space_group": "P-1", "property": "band gap", "method": {"name": "HSE06, without phonons or spin–orbit coupling, but for the values that name the coupling", "program": "dft", "known_error": "In our tests on crystals of molecules or rare-gas atoms, HSE06's gap was 2 to 4.6 eV narrower than our G₀W₀'s and 3.8 narrower than one measured band gap, though 0.3 above one edge of absorption."}, "notes": ["Coordinates of k are in the reciprocal axes of the conventional cell."], "structure": {"cell": {"a": 6.589, "b": 9.152, "c": 9.743, "alpha": 82.27, "beta": 84.64, "gamma": 89.63}, "sites": [["C", "2i", 0.009, 0.1232, 0.2388], ["C", "2i", 0.0092, 0.2136, 0.4578], ["C", "2i", 0.1127, 0.1886, 0.3324], ["C", "2i", 0.1949, 0.8242, 0.5097], ["C", "2i", 0.196, 0.9156, 0.7319], ["C", "2i", 0.2757, 0.4082, 0.9311], ["C", "2i", 0.2857, 0.5141, 0.8147], ["C", "2i", 0.2964, 0.8876, 0.606], ["C", "2i", 0.3094, 0.9806, 0.8375], ["C", "2i", 0.3724, 0.8616, 0.9458], ["C", "2i", 0.3707, 0.5593, 0.2599], ["C", "2i", 0.3814, 0.6662, 0.1435], ["C", "2i", 0.4427, 0.3158, 0.9524], ["C", "2i", 0.4604, 0.5295, 0.7201], ["H", "2i", 0.0927, 0.1044, 0.1416], ["H", "2i", 0.142, 0.3952, 1.0056], ["H", "2i", 0.1573, 0.5863, 0.7957], ["H", "2i", 0.2136, 0.061, 0.886], ["H", "2i", 0.2709, 0.2202, 0.3053], ["H", "2i", 0.2744, 0.8036, 0.4117], ["H", "2i", 0.2355, 0.5453, 0.3329], ["H", "2i", 0.4473, 0.0377, 0.7871], ["H", "2i", 0.4572, 0.9144, 0.583], ["H", "2i", 0.4641, 0.612, 0.6292], ["N", "2i", 0.4534, 0.2045, 0.0618], ["S", "2i", 0.2018, 0.7948, 0.0891], ["Br", "2i", 0.151, 0.3047, 0.5856]], "relaxed_in": "r²SCAN+rVV10", "starting_structure": "a measured one from the Crystallography Open Database"}, "values": {"band_gap_eV": 4.22, "gap_type": "indirect, but nearly direct", "valence_top_at": "zone-boundary point k = (0, 0, 0.5)", "conduction_bottom_at": "Γ", "least_direct_gap_eV": 4.23, "least_direct_gap_at": "zone-boundary point k = (0, 0, 0.5)", "band_gap_with_spin_orbit_eV": 4.22}, "ground_state": {"method": "r²SCAN+rVV10", "program": "dft", "energy_above_hull_meV_per_atom": 225, "band_gap_eV": 3.49, "magnetic_order": "none"}, "notes_on_the_results": {"notes": ["Spin–orbit coupling doesn't change the gap in r²SCAN on this structure, and so is taken not to change HSE06's."]}, "run_times": {"this_property": ["HSE06 single point with band energies (54 atoms, 12 k-points, bands at 6 k-points): 27 s on 16 vCPUs (Intel Xeon).", "r²SCAN single point, 2 runs (54 atoms): 7 s (18 k-points) and 21 s (72 k-points) on 16 vCPUs (AMD EPYC).", "r²SCAN single point with band energies, 3 runs (54 atoms, 18 k-points): from 13 s (bands at 45 k-points) to 26 s (bands at 110 k-points) on 16 vCPUs (AMD EPYC), summing to 52 s.", "r²SCAN+SOC single point with band energies (54 atoms, 18 k-points, with a search for the band edges over many further k-points): 34 s on 16 vCPUs (AMD EPYC).", "Together these used 38 vCPU-minutes.", "Of these, the runs added for a study of the band edges with spin–orbit coupling (methods run: r²SCAN, r²SCAN+SOC) used 30 vCPU-minutes.", "A calculation may also rest on runs that weren't added for it."]}}